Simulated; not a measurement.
{"material": "amorphous Al₃₇Si₃₄La₂₉ oxide", "family": "silicate glasses and oxynitrides", "design": {"base": "Si", "second": "La", "second_percent": 29, "third": "Al", "third_percent": 37, "fourth": null, "fourth_percent": 0, "nitrogen": 0}, "nominal_atomic_percent": {"Al": 13.86, "La": 10.86, "O": 62.55, "Si": 12.73}, "method": "One cell of this glass, which learned potentials quenched from the melt and DFT then relaxed. One cell's values scatter about the glass's. Springs kept the hot anions from pairing. So fast a quench leaves more disorder than a real glass has, and the composition may really crystallise or unmix. VASP then calculated the cells in r²SCAN+rVV10 at one k-point, without spin. A learned potential proposes how the ions follow a strain or a field, and directions in which it slides are pinned. That can leave one cell's modulus a fifth too high. The moduli are Voigt's averages, an upper bound. Neighbours are counted within 1.32 times the cation's usual distance to its three nearest anions, and their means are over the cations. The mean bond length averages each kind of bond's median. The formation energy is from the elements' crystals and molecules, with no correction. The electrons' responses are plain r²SCAN's. The spectrum is of independent electrons on a finer mesh, with the empty bands raised by HSE06's shift. Tauc's line is fitted where α is 30,000 to 200,000 per cm, and no gap is given where it ends well below the cells' lowest transitions. The index is at 633 nm, from ε∞ in a finite field, with that spectrum's dispersion.", "check_against_measurements": {"summary": "Against measurements on dense films and bulk glasses of oxides and oxynitrides, this method's mean error, and its root-mean-square error in a change, were: density 1% low and 5% (45 cases); Young's modulus 18% low and 21% (29 cases); index 1% high and 3% (34 cases); dielectric constant κ 3% low and 37% (76 cases); Tauc gap 13% low and 23% (31 cases, and 1 with no value). Over amorphous materials of all sorts, they were 1% high and 2% for 50 bond lengths, and 1% high and 13% for 53 coordination numbers. No formation energy or thermal conductivity was compared.", "properties": {"density": {"bar": "met", "least_change_taken_as_resolved": "12%"}, "Young's modulus": {"bar": "missed, with an error in a change of 21% (23% among films), against a bar of 11% and 64% for predicting no change", "least_change_taken_as_resolved": "26%"}, "refractive index": {"bar": "missed, with an error in a change of 4.1% among films, against a bar of 3.5% and 19% for predicting no change", "least_change_taken_as_resolved": "7%"}, "dielectric constant κ": {"bar": "missed, with an error in a change of 37% (45% among films), against a bar of 15% and 90% for predicting no change", "least_change_taken_as_resolved": "57%"}, "Tauc gap": {"bar": "missed, with an error in a change of 23%, against a bar of 9% and 39% for predicting no change", "least_change_taken_as_resolved": "26%"}, "mean bond length": {"bar": "missed, with an error in a change of 2.7% among films, against a bar of 2% and 22% for predicting no change", "least_change_taken_as_resolved": "4%"}, "mean coordination number": {"bar": "missed, with an error in a change of 13% (15% among films), against a bar of 10% and 69% for predicting no change", "least_change_taken_as_resolved": "17%"}}}, "atoms_in_the_cell": {"Al": 15, "La": 11, "O": 65, "Si": 13}, "density_g_per_cm3": 4.082, "youngs_modulus_gpa": 93.246, "mean_coordination": 4.974, "mean_bond_length_angstrom": 2.031, "formation_energy_ev_per_atom": -3.336, "bulk_modulus_gpa": 85.118, "shear_modulus_gpa": 35.389, "failures": [], "structure_from_the_learned_potential": {"cubic_cell_side_angstrom": 11.102, "positions_angstrom": {"Al": [[4.233, 3.139, 5.011], [1.394, 2.928, 7.439], [1.734, 8.867, 5.5], [0.764, 7.073, 0.008], [0.248, 0.136, 4.182], [4.207, 5.42, 7.458], [3.367, 5.67, 2.052], [3.979, 9.605, 9.756], [0.581, 1.215, 1.271], [8.901, 8.555, 10.269], [0.392, 8.586, 2.789], [9.382, 10.411, 1.796], [9.578, 2.025, 6.274], [7.327, 7.235, 4.584], [2.882, 1.355, 3.242]], "La": [[7.29, 0.075, 9.149], [6.42, 9.36, 1.503], [0.969, 5.484, 4.568], [6.682, 3.156, 7.155], [5.706, 6.349, 10.121], [0.597, 10.804, 7.813], [10.726, 5.3, 8.628], [9.137, 6.235, 1.445], [7.98, 1.992, 1.366], [8.374, 10.478, 4.968], [5.369, 8.573, 6.949]], "O": [[10.493, 9.802, 9.65], [0.765, 7.845, 4.457], [8.61, 3.275, 5.374], [3.609, 8.09, 8.905], [7.633, 5.595, 5.03], [10.346, 9.926, 3.436], [7.855, 10.892, 2.623], [4.955, 3.998, 3.701], [7.852, 7.852, 3.042], [1.839, 4.759, 2.412], [7.448, 4.121, 2.866], [3.291, 6.321, 3.73], [2.854, 6.435, 7.037], [0.847, 4.384, 6.631], [2.001, 9.205, 2.381], [0.625, 2.871, 0.938], [1.71, 3.465, 9.128], [7.91, 2.079, 10.141], [4.132, 10.876, 6.576], [5.609, 6.433, 7.784], [4.046, 2.419, 10.313], [3.163, 10.929, 8.952], [2.705, 2.634, 4.428], [1.577, 8.624, 7.282], [8.602, 4.274, 0.155], [4.075, 9.356, 0.385], [4.395, 8.347, 2.59], [1.218, 10.534, 5.445], [0.387, 5.289, 0.122], [4.544, 4.089, 6.432], [2.874, 6.986, 0.961], [10.682, 9.434, 1.141], [10.09, 7.26, 10.529], [6.092, 10.268, 5.16], [5.804, 0.669, 0.406], [1.558, 8.726, 10.862], [8.335, 10.017, 0.176], [1.378, 6.73, 9.28], [8.229, 8.641, 8.595], [3.438, 8.558, 5.182], [5.584, 7.358, 4.744], [5.168, 5.507, 1.649], [7.472, 7.547, 0.025], [2.824, 4.368, 0.271], [3.965, 4.815, 9.101], [5.386, 1.795, 5.358], [9.839, 4.926, 3.596], [1.217, 0.846, 2.896], [3.975, 0.147, 3.873], [3.496, 1.662, 1.638], [10.072, 1.066, 4.895], [5.726, 3.02, 1.299], [7.842, 8.212, 6.022], [9.972, 0.937, 1.503], [5.644, 9.602, 9.181], [9.903, 6.933, 7.263], [8.86, 3.866, 8.468], [11.007, 1.95, 7.327], [2.731, 1.801, 7.342], [6.591, 4.314, 9.491], [8.181, 1.187, 7.004], [9.837, 9.647, 6.769], [0.152, 7.099, 1.879], [5.382, 1.37, 8.196], [1.063, 0.232, 11.02]], "Si": [[1.31, 4.271, 0.949], [3.895, 0.805, 7.858], [4.698, 1.844, 0.609], [9.058, 8.282, 7.206], [8.04, 3.69, 9.86], [5.814, 4.218, 2.418], [2.289, 7.456, 8.18], [3.117, 3.702, 9.901], [3.107, 8.553, 1.435], [4.889, 0.239, 5.168], [0.418, 9.87, 10.916], [8.455, 4.465, 4.272], [4.156, 7.648, 4.058]]}}, "structure_relaxed_by_dft": {"cubic_cell_side_angstrom": 11.073, "positions_angstrom": {"Al": [[4.213, 3.131, 4.983], [1.385, 2.928, 7.43], [1.728, 8.851, 5.5], [0.798, 7.052, 0.021], [0.253, 0.149, 4.18], [4.201, 5.409, 7.42], [3.363, 5.637, 2.036], [3.969, 9.577, 9.735], [0.568, 1.21, 1.256], [8.877, 8.527, 10.244], [0.388, 8.566, 2.794], [9.343, 10.382, 1.802], [9.553, 2.028, 6.276], [7.317, 7.225, 4.572], [2.864, 1.345, 3.223]], "La": [[7.308, 0.06, 9.117], [6.396, 9.336, 1.508], [0.974, 5.463, 4.558], [6.654, 3.14, 7.131], [5.708, 6.338, 10.074], [0.603, 10.78, 7.815], [10.684, 5.288, 8.653], [9.134, 6.22, 1.442], [7.932, 1.964, 1.365], [8.364, 10.456, 4.968], [5.361, 8.562, 6.929]], "O": [[10.423, 9.771, 9.625], [0.76, 7.831, 4.455], [8.565, 3.251, 5.361], [3.61, 8.063, 8.885], [7.623, 5.585, 5.005], [10.319, 9.91, 3.436], [7.818, 10.876, 2.627], [4.901, 3.98, 3.648], [7.849, 7.856, 3.035], [1.835, 4.731, 2.412], [7.427, 4.097, 2.856], [3.289, 6.293, 3.717], [2.845, 6.416, 7.003], [0.833, 4.376, 6.616], [1.986, 9.202, 2.377], [0.633, 2.854, 0.902], [1.692, 3.464, 9.121], [7.907, 2.063, 10.119], [4.098, 10.852, 6.553], [5.605, 6.416, 7.744], [4.035, 2.407, 10.268], [3.148, 10.9, 8.935], [2.682, 2.608, 4.425], [1.567, 8.605, 7.276], [8.604, 4.291, 0.122], [4.065, 9.324, 0.388], [4.379, 8.326, 2.592], [1.224, 10.519, 5.44], [0.394, 5.279, 0.126], [4.551, 4.092, 6.387], [2.838, 6.97, 0.966], [10.641, 9.403, 1.146], [10.072, 7.236, 10.501], [6.078, 10.237, 5.162], [5.799, 0.663, 0.416], [1.547, 8.714, 10.815], [8.312, 9.989, 0.19], [1.394, 6.7, 9.271], [8.184, 8.617, 8.576], [3.429, 8.537, 5.178], [5.579, 7.339, 4.731], [5.172, 5.521, 1.629], [7.452, 7.529, 0.032], [2.839, 4.368, 0.28], [3.952, 4.803, 9.056], [5.369, 1.79, 5.326], [9.825, 4.891, 3.582], [1.201, 0.847, 2.879], [3.961, 0.131, 3.842], [3.48, 1.656, 1.623], [10.053, 1.085, 4.888], [5.703, 3.029, 1.268], [7.825, 8.196, 6.009], [9.932, 0.937, 1.505], [5.631, 9.589, 9.153], [9.866, 6.904, 7.272], [8.836, 3.833, 8.416], [10.98, 1.937, 7.328], [2.746, 1.832, 7.339], [6.57, 4.284, 9.456], [8.161, 1.161, 6.99], [9.82, 9.621, 6.77], [0.167, 7.083, 1.877], [5.387, 1.355, 8.171], [1.035, 0.233, 10.967]], "Si": [[1.312, 4.254, 0.948], [3.889, 0.807, 7.844], [4.687, 1.84, 0.598], [9.03, 8.257, 7.198], [8.027, 3.67, 9.821], [5.8, 4.217, 2.394], [2.289, 7.43, 8.159], [3.111, 3.697, 9.872], [3.096, 8.535, 1.446], [4.865, 0.233, 5.147], [0.392, 9.839, 10.885], [8.437, 4.441, 4.258], [4.145, 7.619, 4.06]]}}, "run_times": ["melt and quench on the learned potential PET-MAD-S 1.6, 6 runs (99 to 104 atoms): 3,719 to 8,610 s each on 4 vCPUs (AMD EPYC, Intel Xeon).", "r²SCAN+rVV10 relaxation in VASP, 6 runs (99 to 104 atoms): 288 to 589 s each on 16 vCPUs (AMD EPYC, Intel Xeon).", "r²SCAN response to a field in VASP, 4 runs (99 to 104 atoms): 945 to 2,711 s each on 16 vCPUs (AMD EPYC, Intel Xeon).", "r²SCAN+rVV10 force constants in VASP, 4 runs (99 to 104 atoms): 636 to 949 s each on 16 vCPUs (AMD EPYC).", "r²SCAN+rVV10 elastic constants in VASP, 6 runs (99 to 104 atoms): 687 to 1,370 s each on 16 vCPUs (AMD EPYC, Intel Xeon).", "HSE06 levels in VASP, 4 runs (99 to 104 atoms): 155 to 326 s each on 16 vCPUs (AMD EPYC, Intel Xeon).", "r²SCAN optical spectrum in VASP, 4 runs (99 to 104 atoms): 563 to 1,010 s each on 16 vCPUs (AMD EPYC, Intel Xeon)."]}